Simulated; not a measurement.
{"formula": "RhTi2S4", "space_group": "C2/m", "property": "magnetic ground state among collinear orders", "method": {"name": "r²SCAN", "program": "dft", "known_error": "On metals with no moment on V to Ni or in an f shell in our tests, it told rightly whether a magnet has a net moment or is an antiferromagnet in 4 of 7, gave moments to 7 of 18 that have no magnetic order, and made weak magnets' moments several times too large. Its competing phases and elements may have used any of our builds. Put on one zero, their energies agreed within 0.13 meV per atom in nine of ten, but about one magnetic run in fifty ended in another state."}, "values": {"magnetic_order": "none", "kind_of_order_is_decided_in_this_method": true, "net_moment_μB_per_formula_unit": 0.0}, "structure": {"cell": {"a": 12.796, "b": 3.426, "c": 5.895, "beta": 116.49}, "sites": [["Rh", "2a", 0, 0, 0], ["Ti", "4i", 0.2575, 0, 0.2672], ["S", "4i", 0.1203, 0, 0.4526], ["S", "4i", 0.3726, 0, 0.0339]], "relaxed_in": "r²SCAN", "starting_structure": "a calculated one from the Alexandria database"}, "ground_state": {"method": "r²SCAN", "program": "dft", "energy_above_hull_meV_per_atom": 13}, "notes_on_the_results": {"notes": ["No lower state came from starting with parallel or opposed spins. The first, coarse run had moments, which died in the relaxation."]}}